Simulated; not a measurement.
{"formula": "Tl2PdSe2", "space_group": "Pbam", "property": "Seebeck coefficient against doping and temperature", "of": {"carriers": "holes"}, "method": {"name": "Boltzmann equation at a constant relaxation time, on r²SCAN's bands with spin–orbit coupling and without rVV10", "program": "The DFT code and BoltzTraP2 26.3.1", "known_error": "In our tests on six undoped semimetals at 300 K, it had the wrong sign in four, and missed the measured coefficients by 9 to 177 μV/K. In later tests with the DFT code on ScAs and WSi₂, whose bands overlap by over 1 eV, it had the right signs, and missed their small coefficients by up to 7 μV/K. Our only test on a doped crystal whose bands overlap by over 0.1 eV in r²SCAN was Cu₃SbSe₄, which is really a semiconductor, and there it missed measured coefficients by up to 340 μV/K. Our checks add no k-points between the lines that a note describes, so a value can occasionally be off by several times what they show, above all where many bands cross near an edge, as in a supercell."}, "notes": ["Each mass is that of one parabolic band with as many holes and the same conductivity or Seebeck coefficient. Those are of the holes alone, and count the undoped crystal's own among them.", "The values without an axis are for grains of all orientations side by side.", "While one sign of carrier conducts, the coefficient depends on how the relaxation time changes with energy, and not on its length. The second set of values has scattering in proportion to the density of states, which in doped crystals missed measurements by more, nearly always falling short, and sometimes had the wrong sign. Among undoped semimetals it had the measured sign in CoSi, NbP, NbAs, TaAs and ScAs, but on r²SCAN's bands not in Fe₂VAl.", "Doping only moves the Fermi level in the static crystal's bands, which is crude at 10²¹ per cm³. Phonon drag and polarons are left out, and whether the crystal can be so doped or so heated isn't calculated."], "caution": "Some of these results are doubtful; see the notes after them.", "structure": {"cell": {"a": 6.035, "b": 11.373, "c": 3.695}, "sites": [["Tl", "4g", 0.1131, 0.347, 0], ["Pd", "2a", 0, 0, 0], ["Se", "4h", 0.1795, 0.1124, 0.5]], "relaxed_in": "r²SCAN+rVV10", "starting_structure": "a calculated one from the Materials Project"}, "values": {"net_doping_per_cm3": [1e+18, 1e+19, 1e+20, 1e+21], "seebeck_coefficient_microvolt_per_K": {"300 K": [-45, -43, -18, 38], "600 K": [-60, -57, -31, 63], "900 K": [-49, -48, -29, 69]}, "seebeck_coefficient_with_scattering_by_density_of_states_microvolt_per_K": {"300 K": [22, 23, 30, 24], "600 K": [25, 26, 27, 25], "900 K": [20, 20, 23, 28]}, "seebeck_coefficient_by_axis_microvolt_per_K": {"a": {"300 K": [-110, -109, -90, 57], "600 K": [-135, -133, -105, 88], "900 K": [-102, -101, -79, 86]}, "b": {"300 K": [8, 10, 23, 25], "600 K": [13, 14, 30, 43], "900 K": [18, 19, 30, 53]}, "c": {"300 K": [-79, -78, -56, 45], "600 K": [-106, -104, -81, 77], "900 K": [-94, -93, -75, 82]}}, "conductivity_over_relaxation_time_1e18_per_ohm_m_s": {"300 K": [17, 17, 15, 47], "600 K": [23, 23, 21, 46], "900 K": [31, 31, 30, 46]}, "conductivity_over_relaxation_time_by_axis_1e18_per_ohm_m_s": {"a": {"300 K": [11, 10, 7.4, 35], "600 K": [16, 15, 13, 33], "900 K": [23, 23, 21, 33]}, "b": {"300 K": [24, 24, 25, 72], "600 K": [30, 30, 32, 69], "900 K": [39, 39, 40, 66]}, "c": {"300 K": [17, 17, 13, 35], "600 K": [22, 22, 19, 35], "900 K": [30, 30, 28, 38]}}, "undoped_seebeck_coefficient_microvolt_per_K": {"300 K": -46, "600 K": -60, "900 K": -49}, "undoped_seebeck_coefficient_with_scattering_by_density_of_states_microvolt_per_K": {"300 K": 22, "600 K": 25, "900 K": 20}, "undoped_seebeck_coefficient_by_axis_microvolt_per_K": {"a": {"300 K": -110, "600 K": -135, "900 K": -103}, "b": {"300 K": 8, "600 K": 13, "900 K": 18}, "c": {"300 K": -79, "600 K": -106, "900 K": -94}}, "undoped_conductivity_over_relaxation_time_1e18_per_ohm_m_s": {"300 K": 17, "600 K": 23, "900 K": 31}, "undoped_conductivity_over_relaxation_time_by_axis_1e18_per_ohm_m_s": {"a": {"300 K": 11, "600 K": 16, "900 K": 23}, "b": {"300 K": 24, "600 K": 30, "900 K": 39}, "c": {"300 K": 17, "600 K": 22, "900 K": 31}}, "undoped_carriers_of_each_sign_per_cm3": {"300 K": 1.2e+20, "600 K": 1.8e+20, "900 K": 2.8e+20}, "fermi_level_below_the_valence_band_top_eV": {"300 K": [0.12, 0.12, 0.15, 0.38], "600 K": [0.14, 0.14, 0.16, 0.38], "900 K": [0.16, 0.16, 0.18, 0.36]}, "conductivity_mass_in_electron_masses": {"300 K": [0.47, 0.47, 0.48, 0.6], "600 K": [0.5, 0.5, 0.51, 0.62], "900 K": [0.55, 0.55, 0.56, 0.65]}, "seebeck_mass_in_electron_masses": {"300 K": [0.68, 0.68, 0.67, 1.3], "600 K": [0.76, 0.77, 0.79, 1.1], "900 K": [0.89, 0.9, 0.91, 1.0]}, "highest_power_factor_over_relaxation_time_1e10_W_per_m_K2_s": {"300 K": 7.7, "600 K": 18, "900 K": 22}, "doping_at_that_power_factor_per_cm3": {"300 K": 7e+20, "600 K": 9e+20, "900 K": 1e+21}, "seebeck_coefficient_at_that_power_factor_microvolt_per_K": {"300 K": 46, "600 K": 66, "900 K": 69}, "overlap_of_these_bands_eV": 0.22}, "ground_state": {"method": "r²SCAN+rVV10", "program": "dft", "energy_above_hull_meV_per_atom": 0, "magnetic_order": "none"}, "notes_on_the_results": {"notes": ["The undoped crystal's own electrons and holes change the coefficient by 10 μV/K or more up to 10²⁰ per cm³ at 300 K, up to 10²⁰ at 600 K and up to 10²¹ at 900 K, and the second set's often at heavier doping and lower temperature too. Those values, of which some even have their sign reversed, hang on the overlap, and on giving electrons and holes the same relaxation time. r²SCAN can close a real gap.", "The bands have an overlap of 0.22 eV, against an overlap of 0.15 eV without spin–orbit coupling. A narrow gap or an overlap can change much with the method, and these results with it.", "Within 0.3 eV of their top, the valence bands have maxima at Γ (one valley) and at the zone-boundary point k = (0.5, 0.5, 0) (one valley, shared by 2 bands, 0.28 eV lower). Here k is in the reciprocal axes of the conventional cell. Valleys with a barrier of under 15 meV between them count as one. Where two bands cross, the interpolation can make the crossing look like a valley.", "The sums count the calculated bands' states within 1.2 eV of the band edges, with BoltzTraP2's limit on the Fermi function's argument (fd._FD_XMAX) set to 60. For the second set, our script finds the mean squared velocity at each energy in bins of 0.005 meV, on up to eight randomly shifted k-meshes.", "BoltzTraP2 interpolated the bands from 1,501 k-points that symmetry leaves distinct, and misses further points near the edges by about 3 meV. The crystal's lattice planes lie up to 11.4 Å apart, so each k-point near a band edge was put on a line of 12 across the zone, at right angles to those planes. As a check, the sums were repeated with lines of half as many, and with a Fourier series that is smoother from one line to the next, and on a coarser mesh of the interpolated bands, each time with other random shifts. That changes the given tables of Seebeck coefficients and conductivities by 3% or less, with a coefficient's size taken as at least 86 μV/K and at most 500.", "If the real crystal has a gap, even HSE06 may leave it too narrow or closed, since the structure was relaxed without one, which can move the bonds that set it.", "The undoped values hang on the overlap, and the coefficient above all on the assumption that electrons and holes have the same relaxation time. At 300, 600 and 900 K the two sets disagree even in its sign, so the bands alone don't settle it.", "The highest power factor is sought among the dopings of 10¹⁷ to 10²¹ per cm³ that give the coefficient the carriers' own sign, and leave the Fermi level within 0.5 eV of the overlap. At 900 K it is still rising at one of those limits. At 300, 600 and 900 K its coefficient is under 100 μV/K in size, so the carriers' own conduction of heat would leave a poor thermoelectric.", "The remaining notes are on the crystal's structure and ground state.", "The ground state's bands, in r²SCAN+rVV10, touch or overlap only slightly, and that functional can close a real gap.", "Spin–orbit coupling takes the ground state's density of states at the Fermi level from 0.08 to 0.12 per eV per atom."]}, "run_times": {"this_property": ["r²SCAN single point, 2 runs (10 atoms): 7 s (32 k-points) and 24 s (360 k-points) on 4 vCPUs (Intel Xeon).", "r²SCAN single point with band energies, 2 runs (10 atoms, 192 k-points): 13 s (bands at 190 k-points) and 16 s (bands at 536 k-points) on 16 vCPUs (Intel Xeon).", "r²SCAN single point with band energies, 2 runs (10 atoms, 192 k-points): 19 s (bands at 10 k-points) and 21 s (bands at 21 k-points) on 4 vCPUs (Intel Xeon).", "r²SCAN+SOC single point with band energies, 5 runs (10 atoms, 216 k-points): from 15 s (bands at 40 k-points) to 98 s (bands at 230 k-points) on 16 vCPUs, summing to 4.2 min.", "r²SCAN+SOC single point with band energies, 4 runs (10 atoms, 216 k-points): from 2.6 min (bands at 211 k-points) to 4.1 min (bands at 210 k-points) on 16 vCPUs (Intel Xeon), summing to 13 min.", "BoltzTraP2, band interpolation and Boltzmann transport, 4 runs (10 atoms, 10 bands): from 65 s to 2.5 min (both of those: 1,501 irreducible k-points) on 4 vCPUs (AMD EPYC), summing to 6.6 min.", "BoltzTraP2, band interpolation and search for valleys (10 atoms, 10 bands, 665 irreducible k-points): 15 s on 4 vCPUs (AMD EPYC).", "Together these used 5.1 vCPU-hours."]}}